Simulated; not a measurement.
{"formula": "HgIn4P4S", "space_group": "R3m", "property": "point defect", "of": {"defect": "S on P's site", "site": ["P", "3a", 0, 0, 0.0481]}, "method": {"name": "r²SCAN+rVV10 supercell at one k-point, searched from several starting structures in PBEsol, corrected for its size, and set against HSE06's band edges", "program": "VASP 6.6.1, with our DFT code for the band edges and the permittivity, and pydefect 0.10.1 for the correction"}, "notes": ["Charges from +1 to −1 were calculated, in a supercell of 70 atoms whose images lie 11.0 Å apart. There, at one mean-value k-point, away from Γ, VASP relaxed 13 defect structures with PBEsol, and then, with r²SCAN+rVV10, the best at each charge that the defect held. A relaxation stops, often at its first step in the second functional, once it is predicted to gain under 4 meV more in the first or 8 meV in the second, and that gain is counted. One that runs out of steps may have up to 50 meV left. The size correction (after Kumagai and Oba) uses a static permittivity of 13.1 to 15.1 by axis. Of three sites it is on the one that is lowest at a charge of +1, by 0.01 and 0.19 eV in PBEsol. Its other charges were started only there, and on another site its levels may differ. Of the four sites that P has, only three were calculated.", "Only the nearest neighbours are listed, so longer bonds may be left out.", "The remaining notes are on the crystal's structure and ground state.", "Without spin–orbit coupling, a narrow gap in r²SCAN+rVV10 of a compound of Sb, Te, Hg or Tl can be too wide as well as too narrow."], "caution": "Some of these results are doubtful; see the notes after them.", "values": {"host_band_gap_eV": 1.17, "stable_charges": [1, 0], "transition_levels": [{"charges": "+1/0", "above_valence_band_eV": 1.16, "below_conduction_band_eV": 0.01, "kind": "shallow donor"}], "formation_energy_with_fermi_level_at_valence_band_top_eV": {"+1": -0.67, "0": 0.5}, "formation_energy_with_fermi_level_in_mid_gap_eV": -0.08, "growth_for_these_energies": {"favours_the_defect": "most", "chemical_potentials_from_elements_at_0_K_eV": {"S": -0.82, "P": 0.0}, "in_equilibrium_with": ["the phases into which the crystal would decompose, in its place", "elemental P", "solid InP from the Materials Project", "solid In₂S₃ from the Materials Project"]}}, "structure": {"cell": {"a": 4.158, "c": 51.099}, "sites": [["Hg", "3a", 0, 0, 0], ["In", "3a", 0, 0, 0.1974], ["In", "3a", 0, 0, 0.3976], ["In", "3a", 0, 0, 0.5969], ["In", "3a", 0, 0, 0.7975], ["P", "3a", 0, 0, 0.0481], ["P", "3a", 0, 0, 0.2474], ["P", "3a", 0, 0, 0.4477], ["P", "3a", 0, 0, 0.8475], ["S", "3a", 0, 0, 0.6455]], "relaxed_in": "r²SCAN+rVV10", "starting_structure": "a calculated one, made by putting other elements into a structure from the Materials Project or the Crystallography Open Database and relaxing it with the learned potential PET-OMat"}, "ground_state": {"method": "r²SCAN+rVV10", "program": "our DFT code", "energy_above_hull_meV_per_atom": 26, "magnetic_order": "none"}, "notes_on_the_results": {"notes": ["Aligned by the mean electrostatic potential, HSE06's valence-band top lies 0.24 eV below r²SCAN+rVV10's, and its conduction-band bottom 0.16 eV above r²SCAN+rVV10's, whose gap is 0.77 eV with the supercell's settings. These values leave out spin–orbit coupling, which narrows the ground state's gap by 0.04 eV. Unless it is said below, a deep level stays put while those edges move, so its depth changes by that edge's shift.", "The level (+1/0) is shallow: no deeper state of its electron was found by a search that began in PBEsol, and a hydrogen-like model with a calculated band mass of 0.098 free-electron masses binds it by under 0.01 eV.", "At a charge of +1, it has 3 In at 2.60 Å and 1 Hg at 2.69 Å, where P had 1 Hg at 2.46 Å and 3 In at 2.54 Å.", "These energies put the crystal 26 meV per atom above its competing phases of other formulas, which is within the functional's error, so it is taken as level with them, which narrows the chemical potentials' range or fixes them.", "At a charge of −1 the extra electrons spread widely from each of the search's usual starting structures that settled in PBEsol, whose conduction band lies too low. So four distorted starting structures were relaxed again at a k-point where that band lies 0.28 eV higher. The lowest structure that kept those electrons localised was relaxed in r²SCAN+rVV10 at the usual k-point, and kept them there too.", "With the Fermi level at the valence-band top, the formation energy is 2.77 eV at a charge of −1. By these runs that charge is never stable, and in a larger cell the defect may not keep it.", "With the Fermi level less than 0.67 eV above the valence-band top its energy is below zero, so it would form until it had pushed the Fermi level back."], "on_the_method": {"known_error": "This sort of defect wasn't checked systematically, but donors' levels deeper than 0.1 eV were 0.4 eV from measured ones on average, and anion vacancies' 0.6 eV; formation energies were 0.5 eV off for Schottky and Frenkel pairs, nearly all in halides, and a like calculation of neutral oxygen vacancies was 0.8 eV off."}}, "run_times": {"this_property": ["Our DFT code, r²SCAN single point, 2 runs (10 atoms): 12 s (49 k-points) and 19 s (196 k-points) on 4 vCPUs (AMD EPYC).", "Our DFT code, r²SCAN single point with band energies, 2 runs (10 atoms, 121 k-points): 11 s (bands at 3 k-points) and 28 s (bands at 72 k-points) on 4 vCPUs (AMD EPYC).", "Our DFT code, HSE06 single point with band energies (10 atoms, 100 k-points, bands at 1 k-point): 29 min on 16 vCPUs (AMD EPYC).", "Our DFT code, r²SCAN single point with band energies (10 atoms, 100 k-points, bands at 4 k-points): 9 s on 4 vCPUs (AMD EPYC).", "Our DFT code, r²SCAN DFPT Γ-point phonons, permittivity and Born charges with their ground state (10 atoms, 121 k-points, 800-point k-mesh for the density and further k-points of its own for the field's response): 1.8 min on 16 vCPUs (AMD EPYC).", "pydefect, finite-size charge corrections, 13 runs: 3 to 5 s each on 4 vCPUs (Intel Xeon), summing to 42 s.", "Its runs, timed or not, include those on the perfect crystal, and any on an element, but not those behind its hull of competing phases."]}}